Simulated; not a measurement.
{"formula": "BaUTaO6", "space_group": "P-31c", "property": "band gap", "method": {"name": "HSE06, without phonons or spin–orbit coupling", "program": "dft", "known_error": "We have no test on such magnets, and in our tests on four magnetic dioxides of actinides HSE06 missed the measured gap by 0.3 eV on average."}, "notes": ["The least direct gap is taken within one spin.", "Spin–orbit coupling, which is left out, splits a partly filled f shell, and may change this gap markedly.", "The remaining notes are on the crystal's structure and ground state.", "The ground state's moments on uranium are the spins alone, without the orbital moments that spin–orbit coupling brings. The real moments on uranium, and their order, may be quite different, or they may vanish.", "r²SCAN+U can choose the wrong magnetic order, or give one to a crystal that really has none."], "caution": "The crystal's structure or ground state is in some doubt; see the notes after the results.", "structure": {"cell": {"a": 5.631, "c": 11.145}, "sites": [["Ba", "2b", 0, 0, 0], ["U", "2c", "1/3", "2/3", 0.25], ["Ta", "2d", "2/3", "1/3", 0.25], ["O", "12i", 0.0205, 0.3919, 0.651]], "relaxed_in": "r²SCAN+U (U = 1 eV on uranium)", "starting_structure": "a calculated one from the Alexandria database"}, "values": {"band_gap_eV": 3.57, "gap_type": "indirect, but nearly direct", "valence_top_at": "Γ", "conduction_bottom_at": "M", "least_direct_gap_eV": 3.59, "least_direct_gap_at": "M", "band_gap_with_spin_orbit_eV": null, "sizes_of_the_largest_moments_within_atomic_spheres_μB": {"U": 0.89}}, "ground_state": {"method": "r²SCAN+U", "program": "dft", "energy_above_hull_meV_per_atom": 35, "band_gap_eV": 2.3, "band_gap_with_spin_orbit_eV": 2.07, "magnetic_order": "ferromagnetic", "kind_of_order_is_decided_in_this_method": false}, "notes_on_the_results": {"notes": ["Both edges belong to the majority spin.", "HSE06 with spin–orbit coupling isn't set up here for magnets. The change that the coupling makes in r²SCAN+U would leave a gap of 3.34 eV, but what it does to this partly filled shell there needn't hold in HSE06.", "The remaining notes are on the crystal's structure and ground state.", "The magnetic order is undecided, since the lowest states are too close to rank with confidence."]}, "run_times": {"this_property": ["HSE06 single point, 2 runs (18 atoms, 32 k-points, spin-polarised): 99 s to 1.9 min each on 16 vCPUs (Intel Xeon).", "PBEsol+U single point, 2 runs (18 atoms, 12 k-points, spin-polarised): 9 to 18 s each on 4 vCPUs (Intel Xeon).", "PBEsol+U search for the lowest filling of the orbitals (18 atoms, 12 k-points, spin-polarised, light settings): 38 s on 4 vCPUs (Intel Xeon).", "Together these used 61 vCPU-minutes."]}}